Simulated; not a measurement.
{"formula": "Ru2VGe", "space_group": "Fm-3m", "property": "a calculation that gave no result", "of": "relaxed structure and ground state", "method": {"name": "r²SCAN-L", "program": "VASP 6.6.1", "in_general": "The crystal is relaxed with density functional theory in VASP, a plane-wave PAW code, using r²SCAN-L, a meta-GGA functional that takes the density's Laplacian in place of the orbitals' kinetic energy, with spin. DFT starts from a learned potential's guess (PET-MAD or PET-OMat) where that lies near the starting structure, and from the starting structure too where the guess goes far. A few collinear magnetic orders are tried wherever a moment survives, and the relaxation keeps the starting symmetry unless such an order lowers it. All this is at 0 K, for perfectly ordered crystals, without zero-point energy, spin–orbit coupling, a Hubbard U or long-range dispersion forces. VASP gives the energies, forces and stresses, and our own optimiser moves the atoms and the cell, with the stress corrected for the finite cutoff. With moments it converges badly in VASP at these settings. In our tests on 16 small magnets a tenth of its runs failed, and only four crystals had a result after four or more hours on 16 CPUs. Four elements that it doesn't take here converged in it to energies that seem too low by over 0.1 eV per atom, and a compound could do the same."}, "notes": ["Its times may leave out other runs that it had begun."], "structure": {"relaxed_in": null, "starting_structure": "a calculated one from the Materials Project", "before_relaxation": {"space_group": "Fm-3m", "cell": {"a": 5.99}, "sites": [["Ru", "8c", 0.25, 0.25, 0.25], ["V", "4a", 0, 0, 0], ["Ge", "4b", 0.5, 0.5, 0.5]]}}, "notes_on_the_results": {"notes": ["The electrons did not reach self-consistency."]}, "run_times": {"this_calculation": ["The learned potential PET-OMat, first guess at the structure, which DFT may not use (4 atoms): 8 s on 4 vCPUs (Intel Xeon).", "VASP, r²SCAN-L single point, 6 runs (light settings): from 44 s (4 atoms, 432 k-points) to 10 min (8 atoms, 256 k-points, spin-polarised) on 4 vCPUs, summing to 33 min.", "VASP, r²SCAN-L single point, 3 runs (spin-polarised): from 11 min (8 atoms, 400 k-points) to 43 min (16 atoms, 200 k-points) on 16 vCPUs, summing to 85 min.", "The learned potential PET-OMat, finite-difference Hessian to precondition DFT's relaxation, 4 runs: from 6 s (4 atoms) to 9 s (16 atoms) on 4 vCPUs, summing to 30 s.", "VASP, r²SCAN-L relaxation (4 atoms, 7×7×7 k-mesh, spin-polarised, 3 steps): 36 min on 4 vCPUs (AMD EPYC).", "VASP, r²SCAN-L relaxation, 2 runs (spin-polarised, 5 steps): 50 min (4 atoms, 2,000 k-points) and 51 min (8 atoms, 400 k-points) on 16 vCPUs (AMD EPYC).", "VASP, r²SCAN-L relaxation, with its SCF unconverged, 2 runs (16 atoms, 200 k-points, spin-polarised): 1.8 to 5.4 h each on 32 vCPUs.", "VASP, check of an input that wasn't run, unfinished: 2 s on 32 vCPUs (Intel Xeon).", "Together these used 286 vCPU-hours."]}}